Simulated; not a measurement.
{"formula": "Pb2IF3", "space_group": "Cmcm", "property": "refractive index and optical absorption", "method": {"name": "r²SCAN by independent particles, moved to HSE06's gap, without excitons, local fields, phonons or spin–orbit coupling", "program": "dft", "known_error": "In our tests on 54 crystals with direct gaps over 1.2 eV, it missed the refractive index measured below the gap by 3% on average, while Abbe numbers were about a quarter too high, and absorption near the edge was often only half the measured."}, "notes": ["Local fields would lower the index and the absorption most for light polarised perpendicular to its layers. In our tests on four layered semiconductors, that index less the one within the layers was 0.2 to 0.6 too high, so a large birefringence may be half the real one, and a small one many times too small or of the wrong sign. If p, d or f levels of Pb and I form a band edge, spin–orbit coupling mixes them, which can brighten a weak or forbidden transition, though not one that parity forbids, and can shrink the spread between polarisations.", "The onsets share the error of HSE06's gap. In our tests on ten halides of Tl or Pb, HSE06 without spin–orbit coupling missed the measured gap by 0.3 eV on average, either way.", "In our tests on five halides of Tl or Pb, HSE06's gap with the coupling was 0.4 to 1.0 eV narrower than the measured one.", "The remaining notes are on the crystal's structure and ground state.", "Without spin–orbit coupling, the gap in r²SCAN of a halide of Tl or Pb is typically about 10% too narrow.", "With spin–orbit coupling a gap in r²SCAN is usually too narrow, so it needn't be nearer the real one than the gap without."], "caution": "Some of these results are doubtful; see the notes after them.", "values": {"refractive_index_at_long_wavelengths": 2.02, "electronic_permittivity": 4.07, "refractive_index_at_589_nm": 2.1, "refractive_index_at_589_nm_by_polarisation": {"along a": 2.14, "along b": 2.03, "along c": 2.12}, "birefringence_at_long_wavelengths": 0.08, "birefringence_at_589_nm": 0.108, "abbe_number": 17, "onset_of_direct_absorption_at_1_per_μm_eV": 4.0, "onset_above_band_gap_eV": 0.08, "onset_of_direct_absorption_at_10_per_μm_eV": 4.4, "direct_absorption_at_589_nm_per_μm": 0, "efficiency_of_an_ideal_solar_cell_0.5_μm_thick_by_direct_absorption_percent": 0.0}, "structure": {"cell": {"a": 4.41, "b": 14.537, "c": 9.222}, "sites": [["Pb", "8f", 0, 0.1403, 0.0316], ["I", "4c", 0, 0.4916, 0.25], ["F", "4c", 0, 0.2054, 0.25], ["F", "8f", 0, 0.2937, 0.5382]], "relaxed_in": "r²SCAN", "starting_structure": "a calculated one from the Alexandria database"}, "ground_state": {"method": "r²SCAN", "program": "dft", "energy_above_hull_meV_per_atom": 40, "magnetic_order": "none"}, "notes_on_the_results": {"notes": ["Every transition is moved up by 0.45 eV, which makes the least direct gap 3.92 eV, as in HSE06. That is also its band gap.", "The transition across r²SCAN's least direct gap, at Γ, is forbidden or nearly so: its Kane energy 2|p|²/m is under 0.01 eV. The first transition at that point whose mean Kane energy is 1 eV or more lies 0.05 eV higher.", "Some polarisation reaches 1 per μm at 3.97 eV, and at 4.32 eV all of them do, a spread of 0.35 eV. By axis, it is first reached at 3.97 eV along a, 4.32 eV along b and 4.20 eV along c.", "Up to 11 eV, the mean ε₂, smoothed by 0.1 eV, has peaks of 6.3 at 5.6 eV, 3.7 at 7.9 eV and 3.8 at 8.8 eV.", "Spin–orbit coupling, which is left out, narrows the least direct gap by 0.46 eV, and may move the onsets by as much."]}, "run_times": {"this_property": ["HSE06 single point with band energies (12 atoms, 24 k-points, bands at 6 k-points): 15 s on 16 vCPUs (Intel Xeon).", "r²SCAN single point with independent-particle optics (12 atoms, 81 k-points, 121 bands, k·p interpolation between the k-points): 68 s on 4 vCPUs (Intel Xeon).", "r²SCAN single point with independent-particle optics (12 atoms, 81 k-points, 1 k-point for the optics, 25 empty bands): 24 s on 4 vCPUs (Intel Xeon).", "Together these used 10 vCPU-minutes."]}}